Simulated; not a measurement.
{"formula": "Ag2MgP2S6", "space_group": "C2/c", "property": "effective masses", "method": {"name": "r²SCAN without spin–orbit coupling or phonons, as the bare bands' conductivity masses, averaged over each edge's carriers at 300 K", "program": "The DFT code and BoltzTraP2 26.3.1", "known_error": "In our tests against HSE06 with spin–orbit coupling, r²SCAN's mean masses were 8% off for the electrons of 12 semiconductors and 13% off for the holes of nine, which were mostly too light."}, "notes": ["The layers lie in the ab plane.", "A carrier's mass is the harmonic mean over directions.", "The distance to the next band is the least at one k-point, among the states within 0.1 eV of the edge.", "Coordinates of k are in the reciprocal axes of the conventional cell.", "The remaining notes are on the crystal's structure and ground state.", "r²SCAN puts Cu's and Ag's filled d levels too high, so such a compound's gap is typically 0.6 to 1.1 eV too narrow, and can close."], "caution": "Some of these results are doubtful; see the notes after them.", "structure": {"cell": {"a": 6.351, "b": 10.988, "c": 13.746, "beta": 98.8}, "sites": [["Ag", "8f", 0.0402, 0.0835, 0.3619], ["Mg", "4e", 0, 0.4183, 0.25], ["P", "8f", 0.0295, 0.2495, 0.8327], ["S", "8f", 0.0663, 0.4149, 0.6234], ["S", "8f", 0.1478, 0.1115, 0.622], ["S", "8f", 0.1526, 0.2775, 0.1253]], "relaxed_in": "r²SCAN", "starting_structure": "a calculated one from the Materials Project"}, "values": {"electron_mass_mₑ": 0.36, "electron_masses_by_direction_mₑ": {"along b": 0.24, "along a": 0.25, "normal to the ab plane": 11}, "electron_mass_within_layers_mₑ": 0.25, "electron_density_of_states_mass_mₑ": 0.91, "effective_density_of_conduction_states_at_300_K_per_cm3": 2.2e+19, "conduction_bottom_at": "Γ", "distance_to_the_next_conduction_band_eV": 0.0, "hole_mass_mₑ": 1.4, "hole_masses_by_direction_mₑ": {"at 4° from a": 0.92, "along b": 1.1, "at 4° from the normal to the ab plane": 9.2}, "hole_mass_within_layers_mₑ": 1.0, "hole_density_of_states_mass_mₑ": 2.8, "effective_density_of_valence_states_at_300_K_per_cm3": 1.2e+20, "valence_top_at": "near k = (0.63, 0, −0.43)", "distance_to_the_next_valence_band_eV": 0.0}, "ground_state": {"method": "r²SCAN", "program": "dft", "energy_above_hull_meV_per_atom": 0, "magnetic_order": "none"}, "notes_on_the_results": {"notes": ["With spin–orbit coupling the conduction bottom is at a point near k = (0, 0, 0.17), so the electrons' masses may differ from these.", "The remaining notes are on the crystal's structure and ground state.", "The crystal's relaxation moved far from the starting structure."]}, "run_times": {"this_property": ["r²SCAN single point with band energies, 6 runs (22 atoms, 32 k-points): from 11 s (bands at 44 k-points) to 35 s (bands at 320 k-points) on 16 vCPUs (AMD EPYC), summing to 2.4 min.", "r²SCAN single point with band energies (22 atoms, 32 k-points, bands at 2 k-points): 19 s on 4 vCPUs (AMD EPYC).", "BoltzTraP2, band interpolation and Boltzmann transport (22 atoms, 9 bands, 761 irreducible k-points): 25 s on 4 vCPUs (AMD EPYC).", "Together these used 42 vCPU-minutes."]}}